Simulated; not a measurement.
{"formula": "Bi2Mo2O7(TeO3)2", "space_group": "P-1", "property": "relaxed structure and formation energy", "method": {"name": "r²SCAN", "program": "dft", "known_error": "On oxides and halides in our tests, it missed measured formation enthalpies by 0.07 eV per atom and volumes by 1% on average. Its competing phases and elements may have used any of our builds. Put on one zero, their energies agreed within 0.13 meV per atom in nine of ten, but about one magnetic run in fifty ended in another state."}, "notes": ["A learned potential took the relaxation's first steps, and DFT finished it. No distortion of lower symmetry was looked for, except any that an order of spins or orbitals brings, so the crystal may be unstable against one.", "The values with spin–orbit coupling rest on a further run, with no atom moved. All the others leave it out. In our tests on four compounds of Pb, formation energies lay 0.12 eV per atom below measured enthalpies on average without the coupling, and 0.03 below with it.", "The hull is built from a list of measured and predicted phases of these elements, in the same method. Most of those were relaxed by a learned potential and then loosely by DFT, which in a few left the potential's cell as it was.", "In our tests the cohesive energies of 22 transition metals missed by 0.4 eV per atom on average, and a compound carries its elements' errors in proportion.", "Without spin–orbit coupling, which lowers free atoms of Tl, Pb, Bi and Po, the cohesive energy is too high.", "A label such as Bi1 counts that element's sites, in the structure's order.", "Our list of phases has no other structure of this formula, so none was compared.", "With spin–orbit coupling a gap in r²SCAN is usually too narrow, so it needn't be nearer the real one than the gap without."], "caution": "Some of these results are doubtful; see the notes after them.", "structure": {"cell": {"a": 6.634, "b": 6.998, "c": 11.781, "alpha": 89.86, "beta": 97.8, "gamma": 94.67}, "sites": [["Bi", "2i", 0.1196, 0.4084, 0.3555], ["Bi", "2i", 0.2754, 0.865, 0.8815], ["Mo", "2i", 0.245, 0.887, 0.1836], ["Mo", "2i", 0.3883, 0.3594, 0.7057], ["Te", "2i", 0.2482, 0.3941, 0.0485], ["Te", "2i", 0.3481, 0.8076, 0.5651], ["O", "2i", 0.0167, 0.0946, 0.8492], ["O", "2i", 0.0736, 0.3248, 0.1587], ["O", "2i", 0.1284, 0.6529, 0.4884], ["O", "2i", 0.1497, 0.4416, 0.7222], ["O", "2i", 0.1981, 0.8382, 0.6865], ["O", "2i", 0.2163, 0.6653, 0.0471], ["O", "2i", 0.293, 0.6564, 0.2744], ["O", "2i", 0.3168, 0.0415, 0.3003], ["O", "2i", 0.3332, 0.2305, 0.5789], ["O", "2i", 0.3373, 0.04, 0.0675], ["O", "2i", 0.4215, 0.1741, 0.8123], ["O", "2i", 0.4922, 0.5845, 0.8607], ["O", "2i", 0.5055, 0.4029, 0.3752]], "relaxed_in": "r²SCAN", "before_relaxation": {"source": "a guess, made by putting other elements into another crystal's structure, and relaxing or resizing it with learned potentials", "space_group": "P-1", "cell": {"a": 6.629, "b": 7.006, "c": 11.834, "alpha": 90.17, "beta": 97.56, "gamma": 94.67}, "sites": [["Bi", "2i", 0.1153, 0.4086, 0.3533], ["Bi", "2i", 0.2819, 0.8614, 0.8839], ["Mo", "2i", 0.2474, 0.8916, 0.1849], ["Mo", "2i", 0.3892, 0.352, 0.7027], ["Te", "2i", 0.2511, 0.397, 0.0481], ["Te", "2i", 0.3532, 0.8039, 0.5686], ["O", "2i", 0.0126, 0.092, 0.8493], ["O", "2i", 0.0747, 0.3316, 0.1581], ["O", "2i", 0.1321, 0.6489, 0.4912], ["O", "2i", 0.1514, 0.4356, 0.7197], ["O", "2i", 0.2002, 0.8313, 0.6903], ["O", "2i", 0.2238, 0.6704, 0.0476], ["O", "2i", 0.2925, 0.6622, 0.2748], ["O", "2i", 0.3152, 0.0493, 0.3008], ["O", "2i", 0.3359, 0.2222, 0.5765], ["O", "2i", 0.3437, 0.0452, 0.0695], ["O", "2i", 0.4188, 0.1681, 0.8086], ["O", "2i", 0.4862, 0.5816, 0.8627], ["O", "2i", 0.4998, 0.4095, 0.3736]]}}, "values": {"formation_energy_eV_per_atom": -1.612, "energy_above_hull_meV_per_atom": 1, "cohesive_energy_eV_per_atom": 4.63, "band_gap_eV": 2.99, "gap_is_direct": false, "least_direct_gap_eV": 3.05, "density_g_per_cm3": 6.6, "volume_Å3_per_atom": 14.21, "magnetic_order": "none", "formation_energy_with_spin_orbit_eV_per_atom": -1.548, "band_gap_with_spin_orbit_eV": 2.83, "least_direct_gap_with_spin_orbit_eV": 2.89, "dimensions_of_bonding": 3, "is_polar": false, "nearest_neighbours_Å": {"Mo–O": 1.73, "Te–O": 1.87, "Bi–O": 2.23}, "neighbours": {"Bi1": "7 O at 2.23 to 2.64 Å [2 more O at 3.08 to 3.12 Å]", "Bi2": "8 O at 2.29 to 2.59 Å", "Mo1": "6 O (4 at 1.74 to 1.96 and 2 at 2.22 to 2.28 Å) [MoO₆ octahedron, uneven bonds, angles 71 to 109°]", "Mo2": "6 O (3 at 1.73 to 1.81, 2 at 2.04 to 2.11 and 1 at 2.40 Å) [MoO₆ octahedron, uneven bonds, angles 76 to 104°]", "Te1 and Te2": "3 O at 1.87 to 1.93 Å [TeO₃ trigonal pyramid]", "O1 and O4": "1 Mo at 1.74 to 1.76 Å and 1 Bi at 2.23 to 2.44 Å (Mo–O–Bi 143 to 148°)", "O2": "1 Te at 1.89 Å and 2 Bi at 2.37 and 2.56 Å", "O3 and O5": "1 Te at 1.87 Å and 2 Bi (1 at 2.29 to 2.31 and 1 at 2.61 to 2.64 Å)", "O6 and O12": "1 Te at 1.90 to 1.93 Å, 1 Mo at 2.22 to 2.40 Å and 1 Bi at 2.45 to 2.56 Å", "O7": "2 Mo at 1.96 and 2.11 Å and 1 Bi at 2.28 Å", "O8 and O9": "1 Mo at 1.73 to 1.74 Å", "O10": "1 Mo at 1.87 Å and 2 Bi at 2.48 and 2.59 Å", "O11": "2 Mo at 1.81 and 2.28 Å and 1 Bi at 2.48 Å", "O13": "1 Te at 1.91 Å, 1 Mo at 2.04 Å (Te–O–Mo 128°) and 1 Bi at 2.54 Å"}, "shortest_distances_of_other_pairs_Å": {"Mo–Mo": 3.23, "Bi–Mo": 3.6, "Bi–Bi": 3.94}, "lowest_mixture_of_other_formulas": [{"formula": "Bi2Mo3O10(TeO3)2", "space_group": "C2/c", "share_of_atoms": 0.605, "formation_energy_eV_per_atom": -1.698, "structure_is_by_analogy": true}, {"formula": "Bi2MoO4(TeO3)2", "space_group": "C2/c", "share_of_atoms": 0.395, "formation_energy_eV_per_atom": -1.485, "structure_is_by_analogy": true}], "energy_above_that_mixture_meV_per_atom": 1}, "notes_on_the_results": {"notes": ["Through its 7 O, Bi1 shares edges with 2 Bi, 1 Mo and 1 Te, and corners with 2 Mo and 3 Te. Through its 8 O, Bi2 shares edges with 2 Bi and 2 Mo, and corners with 3 Mo and 4 Te. Through its 6 O, Mo1 shares edges with 2 Bi and 1 Mo, and corners with 2 Bi and 1 Te. Through its 6 O, Mo2 shares edges with 1 Bi and 1 Mo, and corners with 3 Bi and 2 Te. Through its 3 O, Te1 shares corners with 4 Bi and 2 Mo. Through its 3 O, Te2 shares an edge with 1 Bi, and corners with 3 Bi and 1 Mo.", "The formation energy is relative to rhombohedral Bi, bcc Mo, trigonal Te and O₂ molecules.", "The relaxed crystal is itself among the listed phases, one built by analogy with a form of Bi₂Mo₂Se₂O₁₃.", "No moments survive from a start with parallel spins.", "The band gap is indirect, from the zone-boundary point k = (0, 0.5, 0) to a point near k = (0.23, 0.26, −0.52). The least direct gap lies at a point near k = (0.28, 0.44, −0.22). Here k is in the reciprocal axes of the conventional cell.", "Its band edges weren't searched for again with spin–orbit coupling, so its gap with that may be too wide.", "Without spin–orbit coupling, a wide gap in r²SCAN of an oxide of Bi is typically within about 10% of the measured edge of absorption."]}, "run_times": {"relaxation_and_ground_state": ["The learned potential PET-MAD, first guess at the structure, which DFT may not use (38 atoms): 22 s on 4 vCPUs (AMD EPYC).", "r²SCAN single point, 2 runs (38 atoms): 22 s (24 k-points, spin-polarised) and 29 s (80 k-points) on 16 vCPUs (AMD EPYC).", "r²SCAN single point (38 atoms, 12 k-points): 13 s on 4 vCPUs (AMD EPYC).", "r²SCAN relaxation (38 atoms, 24 k-points, 10 steps): 41 s on 16 vCPUs (AMD EPYC).", "r²SCAN single point with band energies, 3 runs (38 atoms, 24 k-points): from 16 s (bands at 15 k-points) to 39 s (bands at 76 k-points) on 16 vCPUs (AMD EPYC), summing to 93 s.", "r²SCAN+SOC single point with band energies (38 atoms, 12 k-points, bands at 15 k-points): 37 s on 16 vCPUs (AMD EPYC).", "Together these used 62 vCPU-minutes."]}}